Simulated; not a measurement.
{"formula": "C2H9N9O", "space_group": "P-1", "property": "spin–orbit splittings at the band edges", "method": {"name": "r²SCAN with spin–orbit coupling", "program": "dft", "known_error": "In our tests on 11 semiconductors with no atom heavier than tellurium, r²SCAN's split-off energies were typically 5% under the measured ones (in Carrier and Wei, arXiv:cond-mat/0403409), while its gaps are usually too narrow, and its spin splittings have had only one test against measurement (Sakano et al., arXiv:1205.3005)."}, "notes": ["The bands, and so the gap, were made self-consistent with spin–orbit coupling, with no atom moved.", "The crystal has an inversion, which with time reversal keeps every level twofold, so no band's spins are split.", "Coordinates of k are in the reciprocal axes of the conventional cell.", "The remaining notes are on the crystal's structure and ground state.", "In a crystal of molecules, the gap in r²SCAN+rVV10 was typically 35 to 45% narrower than by G₀W₀ in our tests."], "structure": {"cell": {"a": 6.58, "b": 6.541, "c": 9.128, "alpha": 72.51, "beta": 71.17, "gamma": 68.64}, "sites": [["C", "2i", 0.2178, 0.1406, 0.1415], ["C", "2i", 0.2666, 0.5016, 0.4657], ["H", "2i", 0.1059, 0.0912, 0.6597], ["H", "2i", 0.1405, 0.4175, 0.7045], ["H", "2i", 0.1707, 0.7592, 0.5747], ["H", "2i", 0.2987, 0.8156, 0.3684], ["H", "2i", 0.2877, 0.6107, 0.1273], ["H", "2i", 0.3453, 0.2725, 0.3311], ["H", "2i", 0.3719, 0.0407, 0.6563], ["H", "2i", 0.3794, 0.0759, 0.9055], ["H", "2i", 0.4405, 0.5012, 0.8717], ["O", "2i", 0.3776, 0.0645, 0.2106], ["N", "2i", 0.0031, 0.7658, 0.7976], ["N", "2i", 0.0338, 0.238, 0.9555], ["N", "2i", 0.1068, 0.7086, 0.9161], ["N", "2i", 0.205, 0.3621, 0.6013], ["N", "2i", 0.2396, 0.7115, 0.4683], ["N", "2i", 0.237, 0.1433, 0.988], ["N", "2i", 0.2472, 0.1371, 0.6], ["N", "2i", 0.3538, 0.425, 0.3322], ["N", "2i", 0.4038, 0.5762, 0.1896]], "relaxed_in": "r²SCAN+rVV10", "starting_structure": "a calculated one from the Materials Cloud three-dimensional crystals database, as copied in the data set Massive Atomic Diversity"}, "values": {"r²SCAN_gap_without_the_coupling_eV": 4.47, "r²SCAN_gap_with_the_coupling_eV": 4.47, "valence_top_at": "zone-boundary point k = (0, 0.5, 0.5)", "conduction_bottom_at": "zone-boundary point k = (0.5, 0.5, 0)", "valence_spin_splitting_meV": 0, "valence_spin_splitting_coefficient_α_eV_Å": 0, "conduction_spin_splitting_meV": 0, "conduction_spin_splitting_coefficient_α_eV_Å": 0}, "ground_state": {"method": "r²SCAN+rVV10", "program": "dft", "energy_above_hull_meV_per_atom": 208, "magnetic_order": "none"}, "notes_on_the_results": {"notes": ["Without the coupling, neither edge is a threefold level that lies clear of the other bands, so no split-off energy is given."]}, "run_times": {"this_property": ["r²SCAN single point, 2 runs (42 atoms): 9 s (36 k-points) and 20 s (120 k-points) on 16 vCPUs (Intel Xeon).", "r²SCAN single point with band energies, 2 runs (42 atoms, 36 k-points): 8 s (bands at 67 k-points) and 12 s (bands at 131 k-points) on 16 vCPUs (AMD EPYC).", "r²SCAN+SOC single point with band energies (42 atoms, 36 k-points, with a search for the band edges over many further k-points): 30 s on 16 vCPUs (Intel Xeon).", "Together these used 21 vCPU-minutes."]}}